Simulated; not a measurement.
{"formula": "Ti2SbTe2", "space_group": "R-3m", "property": "plasma frequency and Fermi velocity", "method": {"name": "r²SCAN+rVV10", "program": "The DFT code and BoltzTraP2 26.3.1", "known_error": "In our tests on 28 metals, its plasma frequencies missed the measured ones by 13% in the median and were mostly too high, most of all in the magnets Fe and FeSn, at 1.7 and 2.6 times the measured."}, "notes": ["BoltzTraP2 interpolated the bands from 266 irreducible k-points. The sums over the Fermi surface are at 300 K, without spin–orbit coupling. The plasma frequency is Drude's, unscreened. All electrons are taken to have one mean free path λ, which isn't calculated. Correlations that make electrons heavier are left out.", "These are the figures of the magnetic order that is given, and can change much with that order."], "caution": "The crystal's structure or ground state is in some doubt; see the notes after the results.", "values": {"plasma_frequency_eV": 2.37, "rms_fermi_velocity_1e5_m_per_s": 2.96, "resistivity_times_mean_free_path_1e-16_ohm_m2": 27.8, "lowest_plasma_frequency_eV": 1.06, "highest_plasma_frequency_eV": 2.81, "resistivity_times_mean_free_path_along_best_axis_1e-16_ohm_m2": 19.8, "resistivity_times_mean_free_path_along_worst_axis_1e-16_ohm_m2": 143}, "structure": {"cell": {"a": 3.843, "c": 29.618}, "sites": [["Ti", "6c", 0, 0, 0.3901], ["Sb", "3a", 0, 0, 0], ["Te", "6c", 0, 0, 0.2208]], "relaxed_in": "r²SCAN+rVV10", "starting_structure": "a calculated one from the Alexandria database"}, "ground_state": {"method": "r²SCAN+rVV10", "program": "dft", "energy_above_hull_meV_per_atom": 75, "magnetic_order": "antiferromagnetic"}, "notes_on_the_results": {"notes": ["The plasma frequency is 2.81 eV in the ab plane and 1.06 along c, with a root mean square of 2.37. On their own k-mesh, these sums have 0.62 states per eV and atom at the Fermi level.", "The resistivity times λ is 19.8 × 10⁻¹⁶ Ω m² in the ab plane and 143 along c, with a harmonic mean of 27.8.", "The remaining notes are on the crystal's structure and ground state.", "Only some starts reach its moments, and DFT often gives such a metal moments that the real one lacks, so this one's may not be real."]}, "run_times": {"this_property": ["r²SCAN+rVV10 single point with band energies, 5 runs (10 atoms, 392 k-points, spin-polarised): from 11 s (bands at 40 k-points) to 46 s (bands at 320 k-points) on 16 vCPUs, summing to 2.4 min.", "BoltzTraP2, band interpolation and Boltzmann transport, 3 runs (10 atoms, 18 bands): from 5 s (40 irreducible k-points) to 6 s (266 irreducible k-points) on 4 vCPUs (Intel Xeon), summing to 16 s.", "Together these used 39 vCPU-minutes."]}}